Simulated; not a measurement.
{"formula": "Ga8As7P", "space_group": "F-43m", "property": "point defect", "of": {"defect": "P on Ga's site", "site": ["Ga", "16e", 0.1251, 0.1251, 0.1251]}, "method": {"name": "HSE06 supercell at one k-point, with the atoms held where r²SCAN left them after a search in PBEsol, and corrected for its size", "program": "VASP 6.6.1, with our DFT code for the band gap and the permittivities, and pydefect 0.10.1 for the correction", "known_error": "This sort of defect wasn't checked systematically, but donors' levels deeper than 0.1 eV were 0.3 eV from measured ones on average, and anion vacancies' 0.5 eV."}, "notes": ["Only the nearest neighbours are listed, so longer bonds may be left out.", "The remaining notes are on the crystal's structure and ground state.", "The gap in r²SCAN is typically 20 to 30% too narrow, by our tests."], "caution": "Some of these results are doubtful; see the notes after them.", "values": {"host_band_gap_eV": 1.49, "stable_charges": [2, 1, 0], "further_charges_may_be_stable": true, "transition_levels": [{"charges": "+2/+1", "above_valence_band_eV": 0.7, "below_conduction_band_eV": 0.79}, {"charges": "+1/0", "above_valence_band_eV": 0.98, "below_conduction_band_eV": 0.51}]}, "structure": {"cell": {"a": 11.278}, "sites": [["Ga", "16e", 0.1251, 0.1251, 0.1251], ["Ga", "16e", 0.6227, 0.6227, 0.6227], ["As", "4a", 0, 0, 0], ["As", "24g", -0.0001, 0.25, 0.25], ["P", "4b", 0.5, 0.5, 0.5]], "relaxed_in": "r²SCAN", "starting_structure": "an ordered model of a disordered alloy, made by putting other elements into a structure from the Materials Project or the Crystallography Open Database and relaxing it with the learned potential PET-OMat"}, "ground_state": {"method": "r²SCAN", "program": "our DFT code", "energy_above_hull_meV_per_atom": 3, "magnetic_order": "none"}, "notes_on_the_results": {"notes": ["Charges from +2 to 0 were calculated, in a supercell of 64 atoms whose images lie 11.3 Å apart. There, at one mean-value k-point, away from Γ, VASP relaxed nine defect structures with PBEsol, and then, with r²SCAN, the best at each charge that the defect held. A relaxation stops, often at its first step in the second functional, once it is predicted to gain under 4 meV more in the first or 8 meV in the second, and that gain is counted. One that runs out of steps may have up to 50 meV left. The size correction (after Kumagai and Oba) uses a static permittivity of 13.2. Of two sites it is on the one that is lowest at a charge of +2, by 0.25 eV in PBEsol. Its other charges were started only there, and on another site its levels may differ.", "VASP then ran HSE06 on three of the defect's structures and on the perfect cell, with the atoms held. Those are the states that were stable in r²SCAN or might become so, and the hybrid hasn't tested any other charge. The valence-band top is the perfect cell's highest level, moved by r²SCAN's step from its k-point to the true top, and the gap of 1.5 eV is HSE06's by our DFT code.", "As the Fermi level rises through the gap, the defect's charge goes from +2 to +1, then 0. (+2/+1) lies 0.70 eV above the valence-band top and 0.79 eV below the conduction-band bottom. (+1/0) lies 0.98 eV above the valence-band top and 0.51 eV below the conduction-band bottom. No negative state was found to be stable in the gap.", "Counting from the valence-band top, the study from r²SCAN's energies, in the same gap, has (+2/+1) at 0.54 eV; (+1/0) at 0.86 eV.", "At a charge of +2, it has 4 As at 2.38 Å, where Ga had 4 As at 2.44 Å. At a charge of +1, with one unpaired electron and 64% of the atoms' spin on one P and three As, it has 4 As at 2.39 to 2.43 Å, where Ga had 4 As at 2.44 Å. At a charge of 0, it has 4 As at 2.44 to 2.49 Å, where Ga had 4 As at 2.44 Å.", "No run was made at a negative charge, since the search stops where PBEsol shows no level of the defect's own for more electrons, so such a state isn't ruled out."]}, "run_times": {"this_property": ["Our DFT code, r²SCAN single point (16 atoms, 3×3×3 k-mesh): 8 s on 4 vCPUs (AMD EPYC).", "Our DFT code, HSE06 single point (16 atoms, 4×4×4 k-mesh): 50 s on 16 vCPUs (AMD EPYC).", "Our DFT code, r²SCAN single point with band energies (16 atoms, 4×4×4 k-mesh, bands at 4 k-points): 12 s on 4 vCPUs (AMD EPYC).", "Our DFT code, r²SCAN DFPT Γ-point phonons, permittivity and Born charges with their ground state (16 atoms, 4×4×4 k-mesh, 7×7×7 k-mesh for the density and further k-points of its own for the field's response): 97 s on 16 vCPUs (AMD EPYC).", "pydefect, finite-size charge corrections, 9 runs: 2 to 3 s each on 4 vCPUs, summing to 23 s.", "Its runs, timed or not, include those on the perfect crystal, and the semilocal search for the defect's structures."]}}